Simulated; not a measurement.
{"formula": "AuF", "space_group": "Pnma", "property": "phonon spectrum", "method": {"name": "harmonic phonons by finite displacements in r²SCAN+rVV10", "program": "The DFT code for the forces and phonopy 4.13 for the interpolation, with our own scripts for the force constants and sums", "known_error": "In our tests on crystals that r²SCAN makes metals without moments, the entropy at 298 K was typically 2% from the measured one and at worst 13% too low (13 crystals), the highest optical frequency at Γ, without any longitudinal shift, typically 4% and at worst 14% (14), and the zone's boundary wasn't tested."}, "notes": ["The force constants are from frozen waves at 12 distinct wavevectors, on a superlattice that is at least 6 Å across. The softest waves were calculated again with more k-points.", "The electrons are smeared by 0.15 eV, which weakens any anomaly that comes from the Fermi surface.", "The sums over the modes are given whether or not the crystal survives to each temperature, and leave out anharmonicity, thermal expansion and the electrons' part.", "The k-points can move a metal's low modes far: in our tests a denser mesh raised one by half in one metal, and made a large imaginary one real in another.", "An instability that the Fermi surface causes between the calculated wavevectors could be missed, as could a weak one to a uniform strain.", "The Debye temperature is that of a Debye spectrum with the same mean frequency, and can lie far from the usual one, which rests on the sound waves.", "The dispersion's lines are in the reciprocal axes of the conventional cell, and run from Γ up to the wave that doubles the primitive cell. A point with * is interpolated, which is least sure for the lowest branches, and can make a real mode imaginary. On a superlattice under 10 Å across, a low mode with * can be off by half or more, as one was in our test of HfVGe.", "Wavevectors q are in the reciprocal axes of the conventional cell.", "The values leave out spin–orbit coupling."], "caution": "Some of these results are doubtful; see the notes after them.", "values": {"has_imaginary_modes": false, "highest_frequency_cm-1": 425, "optical_frequencies_at_gamma_cm-1": [32, 43, 50, 54, 72, 133, 159, 172, 174, 177, 182, 187, 196, 255, 319, 352, 363, 392, 410, 415, 425], "frequencies_at_zone_boundary_cm-1": {"q = (1/2, 0, 0)": [18, 18, 31, 31, 36, 36, 64, 64, 143, 143, 176, 176, 181, 181, 188, 188, 282, 282, 378, 378, 387, 387, 421, 421], "q = (1/2, 0, 1/2)": [36, 36, 39, 39, 76, 76, 78, 78, 162, 162, 174, 174, 178, 178, 200, 200, 288, 288, 364, 364, 385, 385, 410, 410], "q = (0, 0, 1/2)": [36, 36, 36, 36, 75, 75, 82, 82, 156, 156, 178, 178, 189, 189, 189, 189, 288, 288, 364, 364, 386, 386, 409, 409], "q = (0, 1/2, 0)": [64, 64, 65, 65, 111, 111, 111, 111, 161, 161, 162, 162, 195, 195, 196, 196, 299, 299, 353, 353, 377, 377, 412, 412], "q = (1/2, 1/2, 0)": [65, 65, 65, 65, 111, 111, 111, 111, 162, 162, 162, 162, 195, 195, 195, 195, 320, 320, 320, 320, 401, 401, 401, 401], "q = (0, 1/2, 1/2)": [82, 82, 82, 82, 108, 108, 108, 108, 176, 176, 177, 177, 196, 196, 197, 197, 324, 324, 345, 345, 374, 374, 395, 395], "q = (1/2, 1/2, 1/2)": [82, 82, 82, 82, 108, 108, 108, 108, 176, 176, 176, 176, 197, 197, 197, 197, 332, 332, 332, 332, 387, 387, 387, 387]}, "dispersion_cm-1": {"(ζ, 0, 0)": {"ζ = 0": [0, 0, 0, 32, 43, 50, 54, 72, 133, 159, 172, 174, 177, 182, 187, 196, 255, 319, 352, 363, 392, 410, 415, 425], "ζ = 1/8*": [4, 9, 9, 30, 42, 51, 53, 71, 134, 157, 172, 176, 178, 182, 187, 196, 257, 314, 356, 365, 391, 408, 416, 425], "ζ = 1/4*": [9, 17, 18, 28, 40, 49, 55, 70, 136, 153, 173, 178, 179, 180, 185, 194, 263, 304, 363, 370, 388, 403, 417, 424], "ζ = 3/8*": [13, 21, 25, 28, 37, 43, 60, 68, 139, 148, 174, 178, 180, 182, 185, 192, 271, 293, 371, 378, 384, 396, 419, 423], "ζ = 1/2": [18, 18, 31, 31, 36, 36, 64, 64, 143, 143, 176, 176, 181, 181, 188, 188, 282, 282, 378, 378, 387, 387, 421, 421]}, "(0, ζ, 0)": {"ζ = 0": [0, 0, 0, 32, 43, 50, 54, 72, 133, 159, 172, 174, 177, 182, 187, 196, 255, 319, 352, 363, 392, 410, 415, 425], "ζ = 1/8*": [15, 28, 41, 50, 51, 56, 65, 77, 135, 156, 170, 173, 181, 183, 185, 191, 273, 324, 352, 357, 396, 404, 411, 420], "ζ = 1/4*": [28, 35, 59, 74, 79, 79, 87, 95, 143, 151, 166, 167, 179, 186, 193, 195, 294, 335, 342, 352, 388, 401, 405, 410], "ζ = 3/8*": [43, 46, 81, 81, 89, 102, 107, 108, 152, 153, 166, 166, 187, 189, 196, 200, 296, 320, 347, 353, 376, 388, 408, 412], "ζ = 1/2": [64, 64, 65, 65, 111, 111, 111, 111, 161, 161, 162, 162, 195, 195, 196, 196, 299, 299, 353, 353, 377, 377, 412, 412]}, "(0, 0, ζ)": {"ζ = 0": [0, 0, 0, 32, 43, 50, 54, 72, 133, 159, 172, 174, 177, 182, 187, 196, 255, 319, 352, 363, 392, 410, 415, 425], "ζ = 1/8*": [12, 16, 26, 36, 43, 43, 64, 74, 135, 162, 170, 172, 180, 182, 189, 196, 258, 317, 352, 365, 389, 406, 412, 423], "ζ = 1/4": [22, 25, 39, 42, 49, 50, 74, 79, 142, 166, 170, 174, 181, 182, 190, 195, 266, 311, 352, 369, 381, 401, 406, 418], "ζ = 3/8*": [30, 31, 38, 40, 65, 68, 80, 83, 150, 162, 176, 180, 181, 186, 190, 193, 276, 301, 356, 372, 376, 398, 403, 414], "ζ = 1/2": [36, 36, 36, 36, 75, 75, 82, 82, 156, 156, 178, 178, 189, 189, 189, 189, 288, 288, 364, 364, 386, 386, 409, 409]}}, "density_of_states": {"bin_width_cm-1": 25, "percent_of_modes": [1, 6, 10, 12, 5, 2, 13, 19, 0, 0, 0, 2, 5, 5, 5, 10, 6, 0]}, "mean_frequency_cm-1": 204, "mean_frequency_by_element_cm-1": {"Au": 126, "F": 282}, "debye_temperature_of_the_mean_frequency_K": 391, "widest_gap_cm-1": 54, "branch_groups": [{"branches": 8, "range_cm-1": [0, 113], "kinetic_energy_percent": {"Au": 94}}, {"branches": 8, "range_cm-1": [133, 201], "kinetic_energy_percent": {"F": 54, "Au": 46}}, {"branches": 8, "range_cm-1": [255, 425], "kinetic_energy_percent": {"F": 90, "Au": 10}}], "zero_point_energy_meV_per_atom": 37.9, "vibrational_free_energy_meV_per_atom": {"50 K": 37, "100 K": 33, "200 K": 14, "298 K": -15, "600 K": -144, "1000 K": -375}, "vibrational_entropy_J_per_K_mol_atoms": {"50 K": 4.6, "100 K": 11.9, "200 K": 23.8, "298 K": 32.4, "600 K": 48.8, "1000 K": 61.4}, "isochoric_heat_capacity_J_per_K_mol_atoms": {"50 K": 7.3, "100 K": 13.8, "200 K": 20.2, "298 K": 22.5, "600 K": 24.3, "1000 K": 24.7}, "isochoric_specific_heat_at_298_K_J_per_g_K": 0.209, "mean_on_site_force_constant_N_per_m": {"Au": 264, "F": 102}, "rms_displacement_along_one_axis_at_298_K_Å": {"Au": 0.093, "F": 0.117}, "rms_displacement_along_one_axis_at_0_K_Å": {"Au": 0.032, "F": 0.063}, "rms_displacement_by_axis_at_298_K_Å": {"Au": {"a": 0.091, "b": 0.075, "c": 0.109}, "F": {"a": 0.108, "b": 0.093, "c": 0.145}}}, "structure": {"cell": {"a": 11.145, "b": 3.328, "c": 3.155}, "sites": [["Au", "4c", 0.0768, 0.25, 0.1233], ["F", "4c", 0.3149, 0.25, 0.8108]], "relaxed_in": "r²SCAN+rVV10", "starting_structure": "a calculated one from the Open Quantum Materials Database"}, "ground_state": {"method": "r²SCAN+rVV10", "program": "dft", "energy_above_hull_meV_per_atom": 36, "magnetic_order": "none"}, "notes_on_the_results": {"notes": ["The zone's boundary is listed only where a wave doubles the cell. The softest mode there has 91% of its kinetic energy on Au, and moves the atoms mostly along c.", "The displacements are rough, since they rest on long waves that slide layers, chains or molecules past one another.", "It's calculated as a metal, without LO–TO splitting, so if the real crystal has a gap, the top of each band of modes may be too low.", "The remaining notes are on the crystal's structure and ground state.", "The ground state's bands, in r²SCAN+rVV10, touch or overlap only slightly, and that functional can close a real gap."]}, "run_times": {"this_property": ["r²SCAN+rVV10 single point, 52 runs: from 12 s (8 atoms, 896 k-points) to 4.2 min (32 atoms, 224 k-points) on 16 vCPUs, summing to 56 min.", "phonopy, phonon spectrum and thermal properties from given force constants (8 atoms): 2 s on 4 vCPUs (AMD EPYC).", "phonopy, phonon density of states from given force constants (8 atoms): 2 s on 4 vCPUs (AMD EPYC).", "phonopy, phonon dispersion from given force constants (8 atoms): 2 s on 4 vCPUs (AMD EPYC).", "Together these used 15 vCPU-hours."]}}